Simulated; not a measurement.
{"formula": "CaCu2GaS4", "space_group": "I-42m", "property": "orbital make-up of the electronic states", "method": {"name": "r²SCAN, with Löwdin's projections of the states", "program": "our DFT code", "known_error": "In our tests on 61 crystals, our DFT code and VASP agreed within 0.05 eV on a centre and 1 point on a share nine times in ten, but another choice of orbitals often changes a share by 10 to 60% of itself, and typically moves a centre by 0.1 eV, or by 0.3 for an early metal's d and 0.7 for a metal's p."}, "notes": ["Our DFT code projects the states on free atoms' orbitals, made orthogonal by Löwdin's method, and our own script averages over energy, so counts and shares are approximate.", "A shell's centre is the mean energy of the middle 80% of its filled states, over all its element's atoms, and its marks are the means around their 10% and 90% points. Its count includes its share of the bonds, so a formally empty shell has one too.", "Energies are from the Fermi level, and states are counted down to −12 eV, or −17 for Ga 4s, Ga 4p and S 3p. A shell may have gaps between its marks, so its centre is a mean and needn't be a level. Weight in a distant band can pull a mark far out, and the centre too.", "Densities of states are of both spins, and are converged to about 5%, except beside narrow peaks and in dips. Those at the Fermi level are averaged over about 0.1 eV, so beside a steep edge they take in its tail.", "The rest of the states lies in shells that aren't named, such as most elements' outer s, or in no orbital, as between the atoms. Most metals' empty p shells aren't projected on, so their neighbours' counts and shares take in part of that weight.", "The empty d shell of Ca is projected on for the shares, and not for the counts.", "The d shell of Ca is wide enough to take in part of the neighbours' states, so its weight at the Fermi level can be too high."], "caution": "The crystal's structure or ground state is in some doubt; see the notes after the results.", "structure": {"cell": {"a": 6.326, "c": 7.528}, "sites": [["Ca", "2a", 0, 0, 0], ["Cu", "4d", 0, 0.5, 0.25], ["Ga", "2b", 0, 0, 0.5], ["S", "8i", 0.2077, 0.2077, 0.3274]], "relaxed_in": "r²SCAN", "starting_structure": "a calculated one from the Alexandria database"}, "values": {"filled_shells": {"Cu 3d": {"electrons_per_atom": 9.6, "centre_eV": -2.43, "lower_mark_eV": -4.1, "upper_mark_eV": -1.2}, "Ga 4s": {"electrons_per_atom": 1.0, "centre_eV": -8.65, "lower_mark_eV": -14.3, "upper_mark_eV": -4.4}, "Ga 4p": {"electrons_per_atom": 1.8, "centre_eV": null, "lower_mark_eV": null, "upper_mark_eV": -2.4}, "S 3p": {"electrons_per_atom": 4.9, "centre_eV": -3.49, "lower_mark_eV": -5.9, "upper_mark_eV": -1.1}}, "states_at_the_fermi_level_per_eV_per_atom": 0.31, "mean_states_per_eV_per_atom_in_ranges_from_the_fermi_level": {"−1.5 to 0 eV": 0.48, "−0.3 to 0 eV": 0.35, "0 to 0.3 eV": 0.29, "0 to 1.5 eV": 0.083}, "shares_at_the_fermi_level_percent": {"S 3p": 50, "Cu 3d": 41, "Ca 3d": 1, "Ga 4p": 1, "the rest": 6}, "states_at_the_fermi_level_per_eV_per_atom_of_its_element": {"Ca 3d": 0.033, "Cu 3d": 0.52, "Ga 4s": 0.004, "Ga 4p": 0.031, "S 3p": 0.31}}, "ground_state": {"method": "r²SCAN", "program": "our DFT code", "energy_above_hull_meV_per_atom": 97, "magnetic_order": "antiferromagnetic", "kind_of_order_is_decided_in_this_method": false}, "notes_on_the_results": {"notes": ["Part of Ga 4p lies far down, among the s bands, which pull its lower mark down to −13.4 eV, and can pull its centre too, which comes out at −7.44 eV, so neither is given as a value.", "Within 1.5 eV of the Fermi level the density of states, per eV and atom and averaged over about 0.1 eV, is highest (1.06) at −1.45 eV. Within 1.5 eV of the Fermi level it is lowest (0.000) at +1.40 eV.", "The remaining notes are on the crystal's structure and ground state.", "The magnetic order is undecided, since the lowest states are too close to rank with confidence. Only some starts reach its moments, and DFT often gives such a metal moments that the real one lacks, so this one's may not be real."]}, "run_times": {"this_property": ["Our DFT code, r²SCAN single point with density of states, 2 runs (16 atoms, 180 k-points, 1,089-point k-mesh for the density of states, spin-polarised): 75 to 76 s each on 16 vCPUs (Intel Xeon).", "Of these, the runs added for the analysis of the shells (methods run: r²SCAN) used 20 vCPU-minutes.", "Of these, the runs added for the analysis of the Fermi level (methods run: r²SCAN) used 20 vCPU-minutes.", "A calculation may also rest on runs that weren't added for it."]}}